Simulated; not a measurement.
{"formula": "ZrTi2C2", "space_group": "R-3m", "property": "surface energy and work function", "of": {"face": "(1 0 -1 1)", "termination": "half a plane of Zr, with Ti at 0.62 Å beneath it as cut"}, "method": {"name": "r²SCAN on a slab", "program": "dft", "known_error": "In our r²SCAN tests, work functions were 0.2 eV too low on average and up to 0.7 (37 faces of 16 crystals), and five elements' mean surface energies within 21% of measurement; compounds' are untested."}, "notes": ["The surface stress is rough: in our test on one face of a metal, it went from 0.8 to 1.9 N/m with the mesh and the thickness.", "The cut leaves half of one plane on each side, and a face that ends in a whole plane can have very different values.", "The slab is bare and stoichiometric. A learned potential (PET-OMat) chose its cut and starting positions, from which r²SCAN relaxed it. A reconstruction may have been missed, and no other thickness was tried."], "caution": "Some of these results are doubtful; see the notes after them.", "structure": {"cell": {"a": 3.184, "c": 22.965}, "sites": [["Zr", "3a", 0, 0, 0], ["Ti", "6c", 0, 0, 0.2246], ["C", "6c", 0, 0, 0.3973]], "relaxed_in": "r²SCAN", "starting_structure": "a calculated one from the Alexandria database", "slab": {"atoms": 60, "thickness_A": 16.4, "surface_cell": {"a": 6.37, "b": 7.87, "gamma": 101.7}}}, "values": {"surface_energy_J_per_m2": 3.0, "work_function_eV": 2.88, "tensile_surface_stress_averaged_over_directions_N_per_m": 0.9, "outer_atoms_move_out_from_slab_middle_A": {"Zr": -0.13}}, "ground_state": {"method": "r²SCAN", "program": "dft", "energy_above_hull_meV_per_atom": 96, "magnetic_order": "none"}, "notes_on_the_results": {"notes": ["The cut breaks 24.4 Ti–Ti (3.18 to 3.23 Å), 12.2 Zr–C (2.35 Å), 12.2 Zr–Ti (3.10 Å), 12.2 Zr–Zr (3.18 Å) and 8.1 Ti–C (2.11 Å) bonds per nm², for the two new faces together.", "Another cut of this face, which the learned potential puts about as low or lower, wasn't calculated to the end or failed a check."]}, "run_times": {"this_property": ["The learned potential PET-OMat, first guess at the structure, which DFT may not use (5 atoms): 8 s on 4 vCPUs (AMD EPYC).", "The learned potential PET-OMat, screening and relaxations of candidate slabs, 3 runs (at most 112 atoms): from 26 s (1 face) to 1.8 min (14 faces) on 16 vCPUs, summing to 3.4 min.", "r²SCAN relaxation in a fixed cell (10 atoms, 144 k-points, cell with vacuum, 3 steps): 15 s on 4 vCPUs (Intel Xeon 6975P-C).", "r²SCAN single point, 2 runs: 14 s (10 atoms, 289 k-points, cell with vacuum) and 15 s (5 atoms, 2,601 k-points) on 4 vCPUs.", "r²SCAN relaxation in a fixed cell, 3 runs (cell with vacuum): from 40 s (30 atoms, 60 k-points, 5 steps) to 3.6 min (30 atoms, 60 k-points, 21 steps) on 16 vCPUs, summing to 5.4 min.", "r²SCAN single point, 4 runs: from 23 s (30 atoms, 119 k-points, cell with vacuum) to 1.9 min (60 atoms, 63 k-points, cell with vacuum) on 16 vCPUs, summing to 4.7 min.", "r²SCAN single point, 2 runs (5 atoms): 47 s (2,856 k-points) and 48 s (2,975 k-points) on 4 vCPUs (Intel Xeon).", "Together these used 3.7 vCPU-hours.", "These runs were for 4 cuts of its faces together."]}}